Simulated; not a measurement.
{"fragment": "Al(CH3)2", "formula": "AlC2H6", "covered_by": "(Cp)*, 4 in the cell, or 2.4 a nm²", "abbreviations": {"Cp": "cyclopentadienyl, C5H5"}, "face": "NiAl(110)", "about": "Part of a network of reactions for the thermal atomic layer deposition of NiAl on itself. The slab was cut from the crystal at rev-vdW-DF2's lattice (a = 2.881 Å), and is 6.2 Å thick, with its lowest 50% of atoms held and Al and Ni outermost. In rev-vdW-DF2 it had the lowest surface energy of 8 endings of 5 low-index faces that aren't polar, each in its smallest cell, at chemical potentials midway between those of the film's equilibria with its two neighbouring solids. In rev-vdW-DF2's tests of this slab with Cl, CO and an adatom, a finer k-mesh than the energies' moved an energy of adsorption by up to 0.02 eV (1.2%), a wider cell (where the site was the same) by 0.01 eV (1.1%), and more held layers by 0.04 eV (2.9%), where the percentages are of those energies' mean size.", "method": "Plane-wave PAW DFT in our DFT code. rev-vdW-DF2 made the structures and vibrations, from starts that learned potentials proposed, and r²SCAN+rVV10, optB88-vdW and RPBE are single points on those structures. optB88-vdW is close kin to rev-vdW-DF2, so their agreement shows little. RPBE has no dispersion, so it binds large fragments too weakly, to the slab and to each other. A star marks what is adsorbed. Energies are electronic, with no zero-point energy unless they say so. PET-MAD ran with D3 dispersion. The slab is Al56Ni56, with its lowest 56 atoms held, in a cell of 1.64 nm² by 22.5 Å, with a dipole correction. Its k-mesh is 2×2 shifted for structures and 3×3 for energies, which are extrapolated from a Gaussian smearing of 0.2 eV. Each energy had a search for lower electronic states. rev-vdW-DF2's also tested for a magnet, and the other methods have spin only where it found one. In a bond or a structure the slab's atoms are marked (s) and the layer's (l), and z is from the slab's highest atom under the layer alone. Atoms count as bonded within 1.22 times the sum of their covalent radii plus 0.1 Å, and hollows of different stacking aren't told apart. Wavenumbers are with the slab held still, so by the reduced mass the stretch of a bond to one of its atoms is too low, by up to about half where that atom is much the lighter. The layer is held still too, so the stretch of a heavy atom's bond to one of its light atoms can be several times too low. The layer's copies are spectators, and whatever the equation names is added to them. Every structure has that same count, which stay whole on the slab but are arranged anew, and its energy is taken against the layer alone, as its own search arranged it, which needn't be the lowest way. What is added can squeeze the spectators into the rest of a small cell, which can cost more than on a wide face at this coverage. Only a metal atom that is added, bare or in a complex, may bond to spectators, and not if one of its ligands is their like. Any other bond to one counts as another species, and so as another step. Whether such a layer would form, or last at a process's temperature, isn't tested here.", "the_layer_alone_in_rev-vdW-DF2": {"copies_by_their_bonds": {"C to 1 Al; C to 1 Al and 1 Ni; C to 1 Ni (×3)": 2, "C to 1 Al; C to 1 Ni": 2}}, "known_errors": ["Against 9 binding energies of H, O and small molecules on Ru, Rh and Ir, derived from measurements, the mean absolute error was 0.33 eV (29% of the mean size) in rev-vdW-DF2, 0.49 (43%) in r²SCAN+rVV10, 0.33 (29%) in optB88-vdW and 0.29 (25%) in RPBE. In rev-vdW-DF2, all of them were too strong. RPBE's error is mostly that of NH₃ and two alkanes, which it binds too weakly or not at all. In rev-vdW-DF2, 7 differences between them of over 0.2 eV (0.61 on average) were 25% off, and 100% had the right sign. So rev-vdW-DF2 missed our pass mark (0.2 eV and 25%, with differences under 50% off and 85% right in sign). Trends between faces are barely tested. No measured case had a halogen, a precursor or a large ligand, or was on Mo or a compound.", "In all 26 whole reactions that were checked against tabulated enthalpies (of metal halides, carbonyls and RuO₄), all four methods put the way from the gaseous precursor to the film too far uphill, by a mean 1.6 to 1.9 eV a molecule (47% to 57% of the mean size). Their spread doesn't show this error, and how it's shared among the steps is unknown.", "That check is of clean faces. Among spectators only two values were checked, water's binding among O on Ru and CO's barrier to burning among O on Rh (with 0.44 of a layer, against the measured 0.5), and the mean absolute error was 0.18 eV (20% of the mean size) in rev-vdW-DF2, 0.33 (37%) in r²SCAN+rVV10, 0.18 (21%) in optB88-vdW and 0.27 (30%) in RPBE. These are too few for a pass.", "A lower arrangement may exist. A fragment that is no step's reactant has seldom had such a start.", "Of 161 random states and tops on covered faces, a search twice as long from another seed found one lower by over 0.1 eV for 29 (18%), by 1.12 eV at most, and only a higher one for 25. It found one for 1 of the 2 that had none.", "In 14 random cases with no spin in the narrower cells, VASP's r²SCAN+rVV10 gave the saddles' heights over their two ends within 0.008 eV of this program's on average (1.0% of their mean size), and 0.04 eV at worst."], "search": "The learned potential PET-MAD relaxed 70 starts, and then 32 changes to the lowest. Some were set aside, as a spectator rose out of contact with the slab (10 starts). Another learned potential relaxed the lowest again. DFT relaxed 4 of the proposed structures.", "reaction": "Al(solid) + 2 CH4(g) → Al(CH3)2* + H2(g)", "its_energy_eV": {"covered": {"rev-vdW-DF2": 0.25, "r²SCAN+rVV10": 0.14, "optB88-vdW": 0.11, "RPBE": 1.37, "range": "1.26 eV, 270% of their mean size (0.14 eV without RPBE)", "signs": "agree"}, "clean": {"rev-vdW-DF2": 0.21, "r²SCAN+rVV10": 0.18, "optB88-vdW": 0.07, "RPBE": 0.82}}, "rise_from_the_clean_face_eV": {"rev-vdW-DF2": 0.04, "r²SCAN+rVV10": -0.04, "optB88-vdW": 0.04, "RPBE": 0.55, "range": "0.59 eV, 352% of their mean size (0.08 eV without RPBE)", "signs": "differ"}, "in_rev-vdW-DF2": {"bonded": "Al to 2 Al and 2 Ni", "bonded_on_the_clean_face": "Al to 2 Al and 2 Ni", "bonds_to_the_slab_Å": {"Al1–Ni(s)": [2.53, 2.53], "Al1–Al(s)": [2.92, 2.92]}, "own_bonds_Å": {"Al1–C2": 2.01, "C2–H3": 1.1, "C2–H4": 1.1, "C2–H5": 1.1, "Al1–C6": 2.01, "C6–H7": 1.1, "C6–H8": 1.1, "C6–H9": 1.1}, "bader_charge_e": 0.41, "bader_charges_e": {"Al1": 1.88, "C2": -0.68, "H3": -0.01, "H4": -0.03, "H5": -0.02, "C6": -0.68, "H7": -0.01, "H8": -0.03, "H9": -0.02}, "work_function_eV": {"the_layer_alone": 3.81, "with_it": 3.96}, "wavenumbers_cm-1": "96 109 145 159 178 196 241 326 355 538 546 571 597 613 706 1151 1162 1394 1406 1414 1431 2905 2908 2965 2970 3003 3003", "to_the_nearest_spectators_Å": ["H4–H(l) 2.02", "H8–H(l) 2.02", "C2–H(l) 2.32"], "structure_Å": "Al1 0.00 0.00 1.90; C2 -0.78 1.30 3.21; H3 0.07 1.65 3.83; H4 -1.31 2.20 2.87; H5 -1.46 0.76 3.90; C6 0.78 -1.31 3.21; H7 -0.07 -1.65 3.83; H8 1.31 -2.20 2.87; H9 1.46 -0.76 3.90; Al(s) -1.15 1.70 -0.18; Al(s) 1.15 -1.69 -0.18; Ni(s) -1.13 -0.77 -0.23; Ni(s) 1.13 0.78 -0.23; H(l) 0.02 3.65 2.40; H(l) -0.02 -3.64 2.40; H(l) -2.86 1.07 2.22"}, "notes": ["Some of the clean face's values are from a cell of another width."], "run_times": ["a search for a fragment's layers with the learned potential PET-MAD (212 atoms): 7,617 s on 16 vCPUs (AMD EPYC).", "anneals by molecular dynamics, and relaxations with a learned potential, and not DFT (152 atoms): 133 s on one shared H100.", "relaxations with a learned potential, and not DFT, 2 runs (152 to 161 atoms): 2 s each on one shared H100.", "rev-vdW-DF2 relaxation of a slab in our DFT code, 9 runs (152 to 161 atoms): 159 to 498 s each on 16 vCPUs (AMD EPYC, Intel Xeon).", "rev-vdW-DF2 single point on a slab in our DFT code, with a search for lower electronic states, 4 runs (152 to 161 atoms): 60 to 1,319 s each on 16 vCPUs (AMD EPYC, Intel Xeon).", "a search for a fragment's poses with the learned potential PET-MAD (121 atoms): 874 s on 16 vCPUs (Intel Xeon).", "a search for a fragment's poses among spectators with the learned potential PET-MAD (161 atoms): 1,009 s on 16 vCPUs (AMD EPYC).", "r²SCAN+rVV10 single point on a slab in our DFT code, with a search for lower electronic states, 2 runs (152 to 161 atoms): 510 to 768 s each on 16 vCPUs (Intel Xeon).", "optB88-vdW single point on a slab in our DFT code, with a search for lower electronic states, 2 runs (152 to 161 atoms): 93 to 190 s each on 16 vCPUs (AMD EPYC, Intel Xeon).", "RPBE single point on a slab in our DFT code, with a search for lower electronic states, 2 runs (152 to 161 atoms): 101 to 105 s each on 16 vCPUs (AMD EPYC, Intel Xeon).", "rev-vdW-DF2 force constants of an adsorbate by finite differences in our DFT code, 2 runs (161 atoms): 954 to 1,094 s each on 16 vCPUs (AMD EPYC)."]}